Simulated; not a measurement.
{"formula": "Y3Al5O12", "space_group": "Ia-3d", "property": "Bader charges", "method": {"name": "r²SCAN, with Bader's analysis of the density", "program": "our DFT code", "known_error": "In our tests on over 100 crystals, our DFT code's and VASP's mean charges of an element differed by 0.01 e in the median, and by about 0.3 e at most, in perchlorates, where our DFT code's match a calculation with all the electrons."}, "notes": ["A Bader charge is not an oxidation state: in a salt it's usually smaller, and in an alloy it also counts how the atoms share the space.", "Our own script averages the atoms' charges, and gives any maximum of the density on a bond between two like atoms of a non-metal or metalloid to those atoms.", "The remaining notes are on the crystal's structure and ground state.", "The gap in r²SCAN is typically 20 to 30% too narrow, by our tests."], "structure": {"cell": {"a": 12.01}, "sites": [["Y", "24c", 0.125, 0, 0.25], ["Al", "16a", 0, 0, 0], ["Al", "24d", 0.375, 0, 0.25], ["O", "96h", 0.0307, 0.0504, 0.6489]], "relaxed_in": "r²SCAN", "starting_structure": "a measured one from the Crystallography Open Database"}, "values": {"mean_charges_e": {"Y": 2.26, "Al": 2.57, "O": -1.64}, "mean_basin_volumes_Å3": {"Y": 11.8, "Al": 3.4, "O": 13.7}}, "ground_state": {"method": "r²SCAN", "program": "our DFT code", "energy_above_hull_meV_per_atom": 0, "magnetic_order": "none"}, "run_times": {"this_property": ["Our DFT code, r²SCAN single point with Bader charges (80 atoms, 4×4×4 k-mesh): 22 s on 16 vCPUs (AMD EPYC)."]}}